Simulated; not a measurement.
{"formula": "CsPuSnTe3", "space_group": "P2_1/m", "property": "electric field gradients and quadrupole couplings", "method": {"name": "r²SCAN+rVV10", "program": "dft", "known_error": "In our tests on 74 crystals, none a known magnet or with a U, 83 quadrupole couplings lay typically 10% from the measured ones, but small ones can be far off, and in four salts with nearly degenerate d orbitals Fe's Mössbauer splittings were mostly 1.6 to 3 times too large."}, "notes": ["The gradients are for atoms at rest. Vzz is the tensor's principal value of largest size. A coupling is the size of eQVzz/h, for the isotope's tabulated quadrupole moment Q (Stone, IAEA, INDC(NDS)-0833, 2021). A site's number counts its element's sites in the structure's order.", "Spin–orbit coupling is left out, which can move the gradients at and beside Pu, Sn and Te. In our tests it moved some heavy elements' by next to nothing, and Bi's in Bi₂Se₃ by over half.", "The gradients are those of the magnetic state, whose order, uneven filling of the orbitals or slight distortion can give a site a gradient or an asymmetry that the structure's symmetry forbids. Where it makes a site's atoms differ, the largest is given. An NQR line leaves out the hyperfine field of that order, which would split it.", "The remaining notes are on the crystal's structure and ground state.", "A partly filled 5f shell has several states in r²SCAN, and a calculation can end in one that is up to 0.1 eV per atom above the lowest, with another gap and another ranking of the magnetic orders.", "The ground state's two gaps alone don't show whether spin–orbit coupling has inverted the bands.", "With moments on an open 5f shell, the gap in r²SCAN+rVV10 was typically one to two thirds of HSE06's in our tests, both without spin–orbit coupling, which may narrow them.", "With spin–orbit coupling a gap in r²SCAN+rVV10 is usually too narrow, unless the bands are inverted, so it needn't be nearer the real one than the gap without.", "r²SCAN+rVV10 can choose the wrong magnetic order, or give one to a crystal that really has none."], "caution": "The crystal's structure or ground state is in some doubt; see the notes after the results.", "values": {"sites": {"Cs": {"Vzz_1e21_V_per_m2": -4.86, "asymmetry": 0.2, "Vzz_axis": "at 43° to its shortest bond (to Te)", "isotope": "133Cs", "quadrupole_coupling_size_MHz": 0.403, "highest_NQR_line_MHz": 0.086}, "Pu": {"Vzz_1e21_V_per_m2": null}, "Sn": {"Vzz_1e21_V_per_m2": -9.58, "asymmetry": 0.41}, "Te1": {"Vzz_1e21_V_per_m2": 36.0, "asymmetry": 0.03}, "Te2": {"Vzz_1e21_V_per_m2": -3.25, "asymmetry": 0.52}, "Te3": {"Vzz_1e21_V_per_m2": -31.6, "asymmetry": 0.51}}}, "structure": {"cell": {"a": 9.731, "b": 4.464, "c": 12.211, "beta": 111.01}, "sites": [["Cs", "2e", 0.2233, 0.25, 0.2726], ["Pu", "2e", 0.6304, 0.25, 0.1594], ["Sn", "2e", 0.1285, 0.25, 0.5538], ["Te", "2e", 0.1239, 0.25, 0.7847], ["Te", "2e", 0.6094, 0.25, 0.8974], ["Te", "2e", 0.6595, 0.25, 0.4283]], "relaxed_in": "r²SCAN+rVV10", "starting_structure": "a calculated one from the Alexandria database"}, "ground_state": {"method": "r²SCAN+rVV10", "program": "dft", "energy_above_hull_meV_per_atom": 11, "magnetic_order": "ferromagnetic", "kind_of_order_is_decided_in_this_method": false}, "notes_on_the_results": {"notes": ["In 10²¹ V/m², Vzz comes out as +6.26 (asymmetry 0.34) at Pu. That isn't given as a value, since the f shell may be partly filled, and this calculation can't be relied on for which of its orbitals are filled.", "The remaining notes are on the crystal's structure and ground state.", "The ground state's moments on plutonium are the spins alone, without the orbital moments that spin–orbit coupling brings. The real moments on plutonium, and their order, may be quite different, or they may vanish.", "The magnetic order is undecided, since the states that were compared may fill their orbitals differently."]}, "run_times": {"this_property": ["r²SCAN+rVV10 single point with electric field gradients (12 atoms, 72 k-points, spin-polarised): 1.8 min on 16 vCPUs (Intel Xeon)."]}}